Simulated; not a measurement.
{"formula": "WMnNi6", "space_group": "P4/mmm", "property": "orbital make-up of the electronic states", "method": {"name": "r²SCAN, with Löwdin's projections of the states", "program": "our DFT code", "known_error": "In our tests on 61 crystals, our DFT code and VASP agreed within 0.05 eV on a centre and 1 point on a share nine times in ten, but another choice of orbitals often changes a share by 10 to 60% of itself, and typically moves a centre by 0.1 eV, or by 0.3 for an early metal's d and 0.7 for a metal's p."}, "notes": ["Our DFT code projects the states on free atoms' orbitals, made orthogonal by Löwdin's method, and our own script averages over energy, so counts and shares are approximate.", "A shell's centre is the mean energy of the middle 80% of its filled states, over all its element's atoms, and its marks are the means around their 10% and 90% points. Its count includes its share of the bonds, so a formally empty shell has one too.", "Energies are from the Fermi level, and states are counted down to −12 eV, or −17 for W 5d. A shell may have gaps between its marks, so its centre is a mean and needn't be a level. Weight in a distant band can pull a mark far out, and the centre too.", "Densities of states are of both spins, and are converged to about 5%, except beside narrow peaks and in dips. Those at the Fermi level are averaged over about 0.1 eV, so beside a steep edge they take in its tail.", "The rest of the states lies in shells that aren't named, such as most elements' outer s, or in no orbital, as between the atoms. Most metals' empty p shells aren't projected on, so their neighbours' counts and shares take in part of that weight.", "These states are calculated without spin–orbit coupling, which would split W 5d.", "The remaining notes are on the crystal's structure and ground state.", "r²SCAN can give a metal moments that are too large, or that the real one lacks, and can choose the wrong order."], "values": {"filled_shells": {"W 5d": {"electrons_per_atom": 5.1, "centre_eV": -4.13, "lower_mark_eV": -5.9, "upper_mark_eV": -1.4}, "Mn 3d": {"electrons_per_atom": 5.6, "centre_eV": -3.02, "lower_mark_eV": -4.9, "upper_mark_eV": -1.1}, "Ni 3d": {"electrons_per_atom": 8.8, "centre_eV": -2.45, "lower_mark_eV": -4.4, "upper_mark_eV": -1.0}}, "states_at_the_fermi_level_per_eV_per_atom": 0.28, "mean_states_per_eV_per_atom_in_ranges_from_the_fermi_level": {"−1.5 to 0 eV": 1.22, "−0.3 to 0 eV": 0.31, "0 to 0.3 eV": 0.67, "0 to 1.5 eV": 0.85}, "shares_at_the_fermi_level_percent": {"Ni 3d": 50, "W 5d": 28, "Mn 3d": 2, "the rest": 20}, "states_at_the_fermi_level_per_eV_per_atom_of_its_element": {"W 5d": 0.63, "Mn 3d": 0.054, "Ni 3d": 0.18}}, "structure": {"cell": {"a": 3.584, "c": 7.126}, "sites": [["W", "1a", 0, 0, 0], ["Mn", "1b", 0, 0, 0.5], ["Ni", "1c", 0.5, 0.5, 0], ["Ni", "1d", 0.5, 0.5, 0.5], ["Ni", "4i", 0, 0.5, 0.2461]], "relaxed_in": "r²SCAN", "starting_structure": "a calculated one from the Alexandria database"}, "ground_state": {"method": "r²SCAN", "program": "our DFT code", "energy_above_hull_meV_per_atom": 26, "magnetic_order": "antiferromagnetic"}, "notes_on_the_results": {"notes": ["Within 1.5 eV of the Fermi level the density of states, per eV and atom and averaged over about 0.1 eV, is highest (2.21) at −1.30 eV. Within 1.5 eV of the Fermi level it is lowest (0.20) at −0.10 eV."]}, "run_times": {"this_property": ["Our DFT code, r²SCAN single point with density of states (16 atoms, 300 k-points, 1,620-point k-mesh for the density of states, spin-polarised): 51 s on 16 vCPUs (AMD EPYC)."]}}